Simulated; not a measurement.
{"what": "Modifying a surface, as before an etch: added Cl, on Ru(0001), with a quarter layer of O in hcp hollows (2×2)", "coverage": "4 Cl atoms in the cell, which is 4.0 per nm², or 1/4 for each (1×1) cell of the unreconstructed face", "series": "The coverage changes, through 4, 8, 12 and 16 in the cell.", "method": "Plane-wave PAW DFT in our DFT code, with a smooth cutoff centred on 570 eV, a shifted 3×3 mesh, a dipole correction, and Gaussian smearing of 0.2 eV, extrapolated to zero. Slabs and gases were relaxed in r²SCAN+rVV10. RPBE and rev-vdW-DF2 are single points on the r²SCAN+rVV10 structures and lattice, and of those only rev-vdW-DF2 has dispersion. The cell keeps the untreated lattice, so a modified layer can be strained. Energies have no zero-point, thermal or spin–orbit terms, and none is a barrier. Each slab's energy had a search for lower electronic states, spin-polarised ones included. Each gas is the lowest of a few shapes, in each functional's own lowest spin, which needn't be the measured ground state.", "starting_surface": "Ru₆₄O₄, over 100.8 Å². The slab was cut from the bulk crystal, with 4 atomic layers. The lowest 2 are held at the bulk's places.", "search": "Basin hopping with short anneals, on the learned potentials PET-MAD-XS and PET-MAD-S (1.6), which have no spin, tried 9,267 structures, with the added atoms on the surface, in its bonds and beneath it. From the lowest, 200 more were tried on another learned potential. The lowest structures with other added elements were also tried here, first on a learned potential. The surface's own atoms could move, but none was added or lost. A structure didn't count if a molecule had come off, if two like added atoms had bonded, if one lay among the held atoms, or if it stood over 6 Å above the starting top. DFT calculated 20 of them and relaxed 14, with PET-MAD-S choosing the optimiser's steps. DFT ranked them without spin, apart from the few that had a search for lower states. The lowest in this cell needn't be the real surface's form, nor one that it can reach.", "known_errors": "This kind's check against measurements passed for structures, and missed for energies and levels. In r²SCAN+rVV10, 25 bond lengths of adatoms on metals, Si and Ge were off by a mean 1.3% (0.03 Å), and the commonest site was right in all 30 layers, though for I on Ni(100) the lowest structure was a rebuilt one, and not the measured overlayer. It overbound H, O, Cl and I on metals by a mean 12% of the bond to the free atom (0.41 eV in 14 cases, against a mark of 8%), and by 28% in the four with a halogen. On those 14, rev-vdW-DF2 erred by 12% and RPBE by 5%. They take the lowest calculated coverage, which can be below the measured one. In r²SCAN+rVV10, eight changes of a work function, ionisation energy or electron affinity were off by a mean 38% (0.51 eV, against a mark of 25%), and 11 of 12 measured signs were right. The largest error was 87% (2.6 eV), for O on diamond, where the search found a rebuilt layer that the real surface needn't have. Against nine measured enthalpies of reactions among main-group gases, the bare electronic energies were off by a mean 2% (0.16 eV) in r²SCAN+rVV10, 8% in RPBE, 5% in rev-vdW-DF2 and 2% in HSE06. Against four of tungsten's fluorides, which also lack spin–orbit coupling, r²SCAN+rVV10 overbound by a mean 7% (0.9 eV). Removal energies haven't been checked against measurements, and aren't etch rates. They can jump by several eV between coverages, with how well the hole heals. Of about 1,600 whose remaining atoms another calculation also reached, a fifth were over 10% lower with the rest in its lowest known form. RPBE's removal energies can be far below the others'. In one test each on Si, TiN and HfO₂, relaxing the slabs in RPBE at its own volume raised them by 1, 5 and 19% (up to 0.65 eV), which closed under a fifth of that difference. A second search, twice as hard and from another seed, ended over 0.05 eV a cell above or below the first in 3 of 78 plain overlayers, and in 33 of 76 rebuilt layers. Those 33 differed by a median 3% of the mean reaction energy (0.04 eV), and four by over 10%. On the same structures and one k-point, VASP differed from our DFT code by a mean 0.7% in both 173 reaction energies (0.01 eV) and 100 removal energies (0.03 eV). Lower structures can still have been missed. A rebuilt layer's shift of levels depends on the structure that its search ended in, which all the methods share. In 76 such layers a second search moved it by a mean 22% (0.24 eV) in r²SCAN+rVV10, and by up to 2 eV, with a change of sign. It moved 78 plain overlayers' shifts by a mean 4%, and seven of those by 0.05 to 0.5 eV.", "lowest_structure_in_r²SCAN+rVV10": "Back bonds broken in the cell: 4. Added atoms that lie beneath a neighbour: 0. The starting surface's adsorbed O counts among its own atoms, so an O's hop to another site also breaks back bonds. New bonds among the surface's own atoms: 4 Ru–O.", "reaction_energies_eV (negative is downhill)": [{"reaction": "1/2 Cl₂(g) → Cl(surface)", "mean_from_the_starting_surface": {"r²SCAN+rVV10": -2.37, "RPBE": -1.56, "rev-vdW-DF2": -2.12}, "methods_on_its_sign": "they agree"}, {"reaction": "Cl(g) → Cl(surface)", "mean_from_the_starting_surface": {"r²SCAN+rVV10": -3.68, "RPBE": -2.85, "rev-vdW-DF2": -3.53}, "methods_on_its_sign": "they agree"}, {"reaction": "HCl(g) → Cl(surface) + 1/2 H₂(g)", "mean_from_the_starting_surface": {"r²SCAN+rVV10": -1.41, "RPBE": -0.65, "rev-vdW-DF2": -1.26}, "methods_on_its_sign": "they agree"}], "taking_off_an_atom": {"about": "The energy to take one atom of the surface into the gas, alone or with ligands from within 5 Å. PET-MAD-S ranked up to 12 unlike atoms that have enough within that reach, mostly with only their own and the nearest others, and DFT relaxed what the easiest of those left behind. That had no further search, so each value is an upper bound on its reaction's energy in this cell. A lone atom was taken from a modified site. Bonds and moves are net changes, since a like atom can drop into the hole. Only these products were tried.", "from_this_surface": [{"leaves_as": "Ru(g)", "its_unpaired_electrons_in_r²SCAN+rVV10": 4, "energy_eV": {"r²SCAN+rVV10": 7.75, "RPBE": 6.71, "rev-vdW-DF2": 8.13}, "methods_on_the_sign": "they agree", "bonds_cut": {"Ru–Ru": 9, "Ru–Cl": 1}, "atoms_tried": 6, "largest_move_of_the_rest_Å": 0.33}, {"leaves_as": "RuO₂Cl₂(g)", "its_unpaired_electrons_in_r²SCAN+rVV10": 0, "energy_eV": {"r²SCAN+rVV10": 9.42, "RPBE": 5.87, "rev-vdW-DF2": 8.48}, "methods_on_the_sign": "they agree", "bonds_cut": {"Ru–Ru": 9, "Ru–Cl": 6, "Ru–O": 5}, "its_ligands": "It had 1 of its 4 ligands, and took 3 from other atoms.", "atoms_tried": 8, "largest_move_of_the_rest_Å": 0.27}], "from_the_starting_surface": [{"leaves_as": "Ru(g)", "its_unpaired_electrons_in_r²SCAN+rVV10": 4, "energy_eV": {"r²SCAN+rVV10": 7.67, "RPBE": 6.69, "rev-vdW-DF2": 8.07}, "methods_on_the_sign": "they agree", "bonds_cut": {"Ru–Ru": 9}, "atoms_tried": 2, "largest_move_of_the_rest_Å": 0.06}]}, "the_modified_layer": {"about": "All in r²SCAN+rVV10, as means over each group. For the surface's own atoms, two numbers are the values before and after the modification. Bonds are judged by distance. A back bond joins two of the starting surface's atoms, other than H and terminal groups, and counts as broken once it's 25% longer or another atom has gone into it. ICOHP (more negative for a stronger covalent bond, and not a bond energy) and the bond order ICOBI come from our DFT code's own, still provisional projection, and compare only between bonds of the same elements. Bader's charges are left out where their basins are in doubt. Löwdin's depend on the projection, and show only trends.", "added_atoms": [{"atoms": "4 Cl, bonded to 3 Ru", "height_over_those_Å": 1.97, "Bader_charge_e": -0.44, "Löwdin_charge_e": -0.22, "Cl–Ru": {"length_Å": 2.493, "range_Å": [2.42, 2.61], "ICOHP_eV": -1.77, "ICOBI": 0.26}}], "lowest_and_highest_added_atom_over_the_starting_top_Å": [0.8, 0.81], "mean_distance_to_the_nearest_like_added_atom_Å": {"Cl": 3.74}, "the_surface's_atoms": [{"atoms": "12 Ru, bonded to 1 Cl of the added atoms", "rise_Å": -0.03, "Bader_charge_e": [0.2, 0.25], "change_of_Löwdin_charge_e": 0.02, "back_bonds_an_atom": {"before": 9.8, "kept": 9.5, "broken": 0.3}, "kept_back_bonds": {"to": "O, Ru", "length_Å": [2.633, 2.623], "ICOHP_eV": [-1.58, -1.57], "ICOBI": [0.339, 0.332]}}], "broken_back_bonds_in_the_cell": 4}, "levels_eV": {"work_function_before_and_after": {"r²SCAN+rVV10": [5.29, 5.31], "RPBE": [5.0, 5.02], "rev-vdW-DF2": [5.44, 5.35]}, "its_change": {"r²SCAN+rVV10": 0.03, "RPBE": 0.02, "rev-vdW-DF2": -0.09}}, "other_structures": {"others_that_r²SCAN+rVV10_relaxed_to_within_0.01_to_0.2_eV_a_cell": 3, "some_with_other_sites_or_bonds (which needn't be the next lowest)": [{"r²SCAN+rVV10_energy_above_this_one_eV_a_cell": 0.15, "added_atoms": "2 Cl bonded to 2 Ru; 2 Cl bonded to 3 Ru. Broken bonds of the surface's own: 4. New ones: 4."}, {"r²SCAN+rVV10_energy_above_this_one_eV_a_cell": 0.74, "added_atoms": "4 Cl bonded to 3 Ru, in an fcc hollow. Broken bonds of the surface's own: 0."}]}, "structure": {"about": "Relaxed in r²SCAN+rVV10, in Cartesian Å, and without its 32 deepest atoms.", "cell": [[10.788, 0.0, 0.0], [-5.394, 9.343, 0.0], [0.0, 0.0, 27.0]], "added": ["Cl -0.17 4.75 10.30", "Cl 7.92 0.08 10.30", "Cl -1.27 8.33 10.30", "Cl 6.82 3.65 10.30"], "others": ["O 5.43 6.32 9.55", "O 2.74 1.65 9.55", "O -0.05 1.57 9.54", "O 2.65 6.24 9.54", "Ru 1.34 0.74 8.39", "Ru 4.04 5.41 8.39", "Ru 4.08 0.75 8.38", "Ru 6.78 5.43 8.38", "Ru 1.29 5.41 8.38", "Ru 9.38 0.74 8.38", "Ru -0.03 3.18 8.38", "Ru 2.67 7.86 8.38", "Ru 2.73 3.17 8.34", "Ru 5.43 7.84 8.34", "Ru -2.66 7.80 8.30", "Ru 5.43 3.13 8.30", "Ru -1.33 5.44 8.26", "Ru 6.76 0.77 8.26", "Ru -0.06 7.83 8.26", "Ru 8.03 3.16 8.26", "Ru -4.04 8.59 6.29", "Ru 4.05 3.92 6.29", "Ru 1.35 3.90 6.29", "Ru 4.04 8.57 6.29", "Ru 0.01 1.55 6.27", "Ru 2.70 6.22 6.27", "Ru -2.72 6.23 6.27", "Ru 5.37 1.56 6.27", "Ru 0.01 6.23 6.25", "Ru 8.10 1.55 6.25", "Ru 2.69 1.55 6.24", "Ru 5.39 6.22 6.24", "Ru -1.35 3.89 6.24", "Ru 1.35 8.56 6.24", "Ru -1.35 8.58 6.23", "Ru 6.74 3.91 6.23"]}, "run_times": ["r²SCAN+rVV10 relaxation of the starting surface in our DFT code, with other functionals' single points (68 atoms): 2,077 s on 16 vCPUs (AMD EPYC).", "r²SCAN+rVV10 relaxations of a gas in our DFT code, with other functionals' single points, 6 runs (1 to 5 atoms): 29 to 998 s each on 8 vCPUs (AMD EPYC).", "relaxations with the treatment undone, on the learned potential PET-MAD-S (1.6): 39 s on 32 vCPUs (Intel Xeon).", "r²SCAN+rVV10 relaxations of the surfaces that products leave behind, in our DFT code, with other functionals' single points, 2 runs (67 to 71 atoms): 899 to 1,957 s each on 32 vCPUs (AMD EPYC).", "basin hopping on the learned potentials PET-MAD-XS and PET-MAD-S (1.6), 2 runs (72 atoms): 618 to 709 s each on 16 vCPUs (AMD EPYC, Intel Xeon).", "random changes to structures, with no calculation: 5 s on 4 vCPUs (AMD EPYC).", "relaxations with a learned potential, and not DFT, 2 runs (72 atoms): 1 to 20 s each on one shared H100.", "r²SCAN+rVV10 relaxations of a coverage's candidates in our DFT code, with other functionals' single points (72 atoms): 3,440 s on 32 vCPUs (AMD EPYC)."]}